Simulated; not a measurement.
{"formula": "V2CoGa", "space_group": "Immm", "property": "magnetic moments under pressure", "method": {"name": "r²SCAN, from cells of slightly less and more volume with the shape and atoms relaxed, at 0 K", "program": "dft", "known_error": "In our tests of r²SCAN on three strongly magnetic metals, the net moment's fall with pressure was within 12% of the measured one in two of them, but three times too small in YFe₂, and in 29 crystals whose d ln m/d ln V was 1 or more, another meta-GGA found no magnetic order in half, and typically differed by a factor of two in the rest."}, "notes": ["The remaining notes are on the crystal's structure and ground state.", "r²SCAN puts the magnetic metals Cr, Fe and Co too low in energy beside many of their compounds, so one that has been made can seem unstable, most of all where that element is among its competing phases.", "A non-collinear magnetic order, of which none was calculated, may be lower.", "r²SCAN can give a metal moments that are too large, or that the real one lacks, and can choose the wrong order."], "caution": "The crystal's structure or ground state is in some doubt; see the notes after the results.", "values": {"log_moment_slope_with_log_volume": 2.38, "hydrostatic_bulk_modulus_GPa": 171}, "structure": {"cell": {"a": 3.385, "b": 3.875, "c": 7.786}, "sites": [["V", "4i", 0, 0, 0.2402], ["Co", "2b", 0, 0.5, 0.5], ["Ga", "2d", 0.5, 0, 0.5]], "relaxed_in": "r²SCAN", "starting_structure": "a calculated one from the Alexandria database"}, "ground_state": {"method": "r²SCAN", "program": "dft", "energy_above_hull_meV_per_atom": 67, "magnetic_order": "antiferromagnetic"}, "notes_on_the_results": {"notes": ["With 2% less and more volume (steps of 0.02 in ln V), and the shape and atoms relaxed, in the same magnetic order, the pressure changes by +3.57 and −3.28 GPa, which is a bulk modulus of 171 GPa. Each 1% of volume changes a by 0.53%, b by 0.33% and c by 0.13%.", "The integral of the spin density's size, which is 0.74 μB per atom, changes by −4.68% when squeezed and by +4.83% when stretched, so d ln m/d ln V is 2.38.", "The remaining notes are on the crystal's structure and ground state.", "In its magnetic order, a distortion strains the crystal by up to 0.4%, which is averaged out in the structure that is given."]}, "run_times": {"this_property": ["r²SCAN relaxation in a fixed cell, 9 runs (8 atoms, 864 k-points, spin-polarised): from 11 s (2 steps) to 20 s (3 steps) on 16 vCPUs (AMD EPYC), summing to 2.5 min."]}}